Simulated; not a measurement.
{"formula": "Y4P2Te", "space_group": "R-3m", "property": "one free layer's structure and bands, and the energy to peel it off the crystal", "method": {"name": "r²SCAN+rVV10", "program": "dft", "known_error": "Layers with moments or a Hubbard U are all but untested against measurement, and in our tests of r²SCAN+rVV10 on others its exfoliation energies lay within the wide scatter of measurements for three crystals and 35% under the one measurement for a fourth, and of gapless layers only graphene has been compared, whose work function it put 0.3 eV too low."}, "notes": ["The layer's values leave out spin–orbit coupling.", "The free layer keeps the order of spins that it has within the crystal, though the crystal as a whole is antiferromagnetic, and no other was tried.", "r²SCAN can give a metal moments that the real one lacks, so the layer's may be false, and so may the bands that it has with them.", "The layer was relaxed with about 14 Å of vacuum between its images, keeping its symmetry, and wasn't tested for distortions or unstable vibrations. Its cell is converged to about 0.3% by its stress, with any steps made between relaxations in fixed cells.", "The space group and the ground state are the bulk crystal's, as are the sizes of the errors in the later notes, though their warnings about the method hold for the layer too.", "The remaining notes are on the crystal's structure and ground state.", "r²SCAN+rVV10 can give a metal moments that are too large, or that the real one lacks, and can choose the wrong order."], "caution": "Some of these results are doubtful; see the notes after them.", "values": {"exfoliation_energy_meV_per_Å2": 118.8, "exfoliation_energy_meV_per_atom": 237, "layer_band_gap_eV": 0.0, "layer_states_at_fermi_level_per_eV_per_atom": 0.55, "layer_work_function_eV": 3.49, "layer_magnetic_order": "ferromagnetic", "layer_net_moment_μB_per_formula_unit": 2.3, "layer_thickness_between_outermost_nuclei_Å": 10.14, "layer_strain_when_freed_percent": -0.2, "layer_spacing_in_the_crystal_Å": 13.32, "shortest_contact_between_layers_Å": 3.84}, "structure": {"free_layer": {"layer_group_in_its_standard_setting": "p-3m1", "cell": {"a": 4.012, "b": 4.012, "gamma": 120.0}, "columns": ["element", "x", "y", "height_Å", "moment_within_its_sphere_μB"], "atoms": [["Y", 0.0, 0.0, -5.068, 0.21], ["Y", 0.3333, 0.6667, -2.063, 0.03], ["Y", 0.6667, 0.3333, 2.063, 0.03], ["Y", 0.0, 0.0, 5.068, 0.21], ["P", 0.6667, 0.3333, -3.589, 0.01], ["P", 0.3333, 0.6667, 3.589, 0.01], ["Te", 0.0, 0.0, 0.0, 0.01]], "relaxed_in": "r²SCAN+rVV10"}, "bulk_crystal": {"cell": {"a": 4.019, "c": 39.975}, "sites": [["Y", "6c", 0, 0, 0.1284], ["Y", "6c", 0, 0, 0.2818], ["P", "6c", 0, 0, 0.4226], ["Te", "3a", 0, 0, 0]], "relaxed_in": "r²SCAN+rVV10", "starting_structure": "a calculated one from the Alexandria database"}}, "ground_state": {"method": "r²SCAN+rVV10", "program": "dft", "energy_above_hull_meV_per_atom": 62, "magnetic_order": "antiferromagnetic"}, "notes_on_the_results": {"notes": ["The shortest contact between the crystal's layers is Y–Y, which may be partly a chemical bond, unlike those in the van der Waals crystals of our tests."]}, "run_times": {"this_property": ["r²SCAN+rVV10 single point, 6 runs (spin-polarised): from 10 s (7 atoms, 196 k-points, cell with vacuum) to 5.4 min (14 atoms, 588 k-points) on 16 vCPUs (Intel Xeon), summing to 12 min.", "r²SCAN+rVV10 relaxation in a fixed cell, 3 runs (7 atoms, 196 k-points, spin-polarised, cell with vacuum): from 19 s (5 steps) to 19 s (4 steps) on 16 vCPUs (Intel Xeon), summing to 57 s.", "r²SCAN+rVV10 single point with band energies (7 atoms, 196 k-points, bands at 104 k-points, spin-polarised, cell with vacuum): 22 s on 16 vCPUs (Intel Xeon).", "Together these used 3.5 vCPU-hours."]}}